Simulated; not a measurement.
{"formula": "NaPb2CeS4", "space_group": "P2/m", "property": "relaxed structure and formation energy", "method": {"name": "r²SCAN+rVV10", "program": "dft"}, "notes": ["A learned potential took the relaxation's first steps, and DFT finished it. No distortion of lower symmetry was looked for, except any that an order of spins or orbitals brings, so the crystal may be unstable against one.", "The values with spin–orbit coupling rest on a further run, with no atom moved and the spins started along c. All the others leave it out. In our tests on four compounds of Pb, formation energies lay 0.12 eV per atom below measured enthalpies on average without the coupling, and 0.03 below with it.", "The hull is built from a list of measured and predicted phases of these elements, in the same method. Most of those were relaxed by a learned potential and then loosely by DFT, which in a few left the potential's cell as it was.", "Without spin–orbit coupling, which lowers free atoms of Tl, Pb, Bi and Po, the cohesive energy is too high.", "A label such as Pb1 counts that element's sites, in the structure's order.", "The formation energy is relative to bcc Na, fcc Pb, fcc Ce and orthorhombic S₈.", "Our list of phases has no other structure of this formula, so none was compared.", "r²SCAN leaves the 4f electron of trivalent Ce at the Fermi level, which can make an insulator a metal. A partly filled 4f shell has several states in r²SCAN, and a calculation can end in one that is up to 0.1 eV per atom above the lowest.", "Its gap is called direct or indirect in the zone of the magnetic cell, which is 4 times as large as the crystal's primitive cell and folds its bands.", "With spin–orbit coupling a gap in r²SCAN+rVV10 is usually too narrow, so it needn't be nearer the real one than the gap without.", "r²SCAN+rVV10 can choose the wrong magnetic order, or give one to a crystal that really has none.", "The moment on Ce is the spin alone, without the orbital moment, which opposes the spin and is usually larger."], "caution": "Some of these results are doubtful; see the notes after them.", "values": {"formation_energy_eV_per_atom": -1.345, "energy_above_hull_meV_per_atom": 29, "cohesive_energy_eV_per_atom": 4.34, "band_gap_eV": 0.83, "gap_is_direct": false, "least_direct_gap_eV": 0.87, "density_g_per_cm3": 5.8, "volume_Å3_per_atom": 25.26, "magnetic_order": "antiferromagnetic", "kind_of_order_is_decided_in_this_method": false, "net_moment_μB_per_formula_unit": 0.0, "formation_energy_with_spin_orbit_eV_per_atom": -1.279, "band_gap_with_spin_orbit_eV": 0.68, "dimensions_of_bonding": 3, "is_polar": false, "nearest_neighbours_Å": {"Ce–S": 2.83, "Na–S": 2.87, "Pb–S": 2.95}, "neighbours": {"Na": "6 S (2 at 2.87 and 4 at 2.93 Å) [NaS₆ octahedron]", "Pb1": "6 S (2 at 2.99 and 4 at 3.01 Å) [PbS₆ octahedron]", "Pb2": "6 S (2 at 2.95 and 4 at 2.96 Å) [PbS₆ octahedron, angles 86 to 94°]", "Ce": "6 S (2 at 2.83 and 4 at 2.89 Å) [CeS₆ octahedron]", "S1": "1 Na at 2.87 Å, 2 Ce at 2.89 Å and 3 Pb (1 at 2.95 and 2 at 3.01 Å)", "S2": "1 Ce at 2.83 Å, 2 Na at 2.93 Å and 3 Pb (2 at 2.96 and 1 at 2.99 Å)"}, "lowest_mixture_of_other_formulas": [{"formula": "PbS", "space_group": "Fm-3m", "share_of_atoms": 0.5, "formation_energy_eV_per_atom": -0.671, "structure_is_from": "the Materials Project"}, {"formula": "NaCeS2", "space_group": "R-3m", "share_of_atoms": 0.5, "formation_energy_eV_per_atom": -2.076, "structure_is_from": "the Materials Project"}], "energy_above_that_mixture_meV_per_atom": 29}, "structure": {"cell": {"a": 7.063, "b": 4.166, "c": 7.253, "beta": 108.73}, "sites": [["Na", "1a", 0, 0, 0], ["Pb", "1f", 0, 0.5, 0.5], ["Pb", "1g", 0.5, 0, 0.5], ["Ce", "1e", 0.5, 0.5, 0], ["S", "2m", 0.2571, 0, 0.764], ["S", "2n", 0.2545, 0.5, 0.2406]], "relaxed_in": "r²SCAN+rVV10", "before_relaxation": {"source": "a calculated one from the Alexandria database", "space_group": "P2/m", "cell": {"a": 7.13, "b": 4.19, "c": 7.291, "beta": 108.64}, "sites": [["Na", "1a", 0, 0, 0], ["Pb", "1f", 0, 0.5, 0.5], ["Pb", "1g", 0.5, 0, 0.5], ["Ce", "1e", 0.5, 0.5, 0], ["S", "2m", 0.2607, 0, 0.7666], ["S", "2n", 0.2574, 0.5, 0.2397]]}}, "notes_on_the_results": {"notes": ["Through its 6 S, Na shares edges with 2 Na, 6 Pb and 4 Ce, and corners with 6 Pb. Through its 6 S, Pb1 shares edges with 4 Na, 6 Pb and 2 Ce, and corners with 6 Ce. Through its 6 S, Pb2 shares edges with 2 Na, 6 Pb and 4 Ce, and corners with 6 Na. Through its 6 S, Ce shares edges with 4 Na, 6 Pb and 2 Ce, and corners with 6 Pb.", "The magnetic order is undecided, since the states that were compared may fill their orbitals differently.", "Its band edges weren't searched for again with spin–orbit coupling, so its gap with that may be too wide.", "Beside the open 4f shell of trivalent Ce, the gap in r²SCAN+rVV10 usually opens at the 4f levels, and one of this size was typically a third of HSE06's in our tests.", "A run with spin–orbit coupling can settle in several states, so it was started both afresh and from the saved density of a run without the coupling. The start from the density gives the values with the coupling, since it ended 141 meV per Ce atom below the fresh start, which had a gap of 0.21 eV. These starts can't rule out a still lower state. Each run that read the density was on the DFT code, and its time includes a repeat of the run that saved it."], "on_the_method": {"known_error": "On compounds with a large volume per atom in our tests, it missed measured formation enthalpies by 0.06 eV per atom and volumes by 1.7% on average. Its competing phases and elements may have used any of our builds. Put on one zero, their energies agreed within 0.13 meV per atom in nine of ten, but about one magnetic run in fifty ended in another state."}}, "run_times": {"relaxation_and_ground_state": ["The learned potential PET-MAD, first guess at the structure, which DFT may not use (8 atoms): 15 s on 4 vCPUs (AMD EPYC).", "r²SCAN+rVV10 single point, 12 runs (8 atoms, spin-polarised): from 71 s to 4.3 min (both of those: 72 k-points, light settings) on 4 vCPUs (Intel Xeon), summing to 24 min.", "r²SCAN+rVV10 single point, 12 runs (spin-polarised): from 18 s (16 atoms, 36 k-points, light settings) to 3.7 min (32 atoms, 18 k-points, light settings) on 16 vCPUs, summing to 13 min.", "r²SCAN+rVV10 relaxation, 4 runs (spin-polarised): from 2.3 min (8 atoms, 96 k-points, 6 steps) to 16 min (32 atoms, 48 k-points, 4 steps) on 16 vCPUs (Intel Xeon), summing to 25 min.", "r²SCAN+rVV10 relaxation (32 atoms, 24 k-points, spin-polarised, 6 steps): 23 min on 32 vCPUs (Intel Xeon).", "r²SCAN+rVV10 single point (8 atoms, 54 k-points, light settings): 11 s on 4 vCPUs (Intel Xeon).", "r²SCAN+rVV10 relaxation, with its SCF unconverged (32 atoms, 24 k-points, spin-polarised): 9.1 min on 16 vCPUs (Intel Xeon).", "r²SCAN+rVV10 single point with band energies, 5 runs (32 atoms, spin-polarised): from 4.5 min (18 k-points, bands at 16 k-points) to 13 min (48 k-points, bands at 79 k-points) on 16 vCPUs, summing to 49 min.", "r²SCAN+rVV10+SOC single point with band energies, 2 runs (32 atoms, 18 k-points, bands at 16 k-points): 23 to 35 min each on 16 vCPUs (Intel Xeon).", "Together these used 55 vCPU-hours."]}}